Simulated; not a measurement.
{"material": "amorphous SiO₂/largely crystalline HfO₂ with an oxide layer of Tm, at 10.9×10¹⁴ cations/cm²", "family": "thinner and thicker dipole layers between amorphous silica and largely crystalline hafnia", "design": {"dopant": "Tm", "codopant": null, "share": 50, "cations": 12}, "added_cations_1e14_per_cm2": {"Tm": 10.88}, "method": "Learned potentials made this structure. NEP89 quenched the two films, and PET-MAD relaxed them, and then, with every mass set to 25 u, melted the middle of the stack at 5000 K, held it at 3200 K for 4.5 ps, cooled it to 1400 K in 9 ps and then to 100 K, and relaxed it. r²SCAN in our DFT code at 500 eV (PAW, Γ point, dipole correction) then relaxed it for up to 12 steps, towards 0.12 eV/Å. Atoms tagged 0 stayed where the potentials put them, and those tagged 2 moved as one body. The undoped stacks' and crystalline oxides' values were calculated beforehand in our DFT code, with the same PAW files. A threshold shift is the vacuum step of a blank, which is the same stack with a layer of HfO₂, less this stack's. The learned potential is poor for open 4f shells, so it melted Lu in place of Tm, and only the DFT relaxation tells the two apart. There Tm is trivalent, with its 4f electrons held in the core, so their levels are left out of the gap. The blank's layer has as many cations as this one. What HSE06 adds to the blank is taken from a blank with eight. No cell was tested for whether bonds still join the silica to the hafnia.", "check_against_measurements": "At this dose the method failed its check. With La, Al and Y, mean shifts from the blank were 0.37 V off, where predicting no shift gives 0.29, though the three came out in the measured order. From the stack with no layer, which wasn't the check's zero, they were 0.20 V off. The measured values were interpolated or scaled from other doses, and the other elements and quantities are unchecked at this one. No measured shift was compared for Tm.", "limits": "There is no silicon channel, gate metal or fixed charge, and the layer was put at the interface by hand. The potentials have no explicit long-range electrostatics. PET-MAD's energies favour large dipoles more than r²SCAN's do, so it probably exaggerates differences between layers. The slab's free faces can set its gap. The melt's height is fixed by an assumed volume for each oxide, which the added thickness mostly repeats.", "note": "This is one small glass. Its step scatters from glass to glass by 0.6 to 1.2 V, depending on the layer, so only the mean of many is a prediction. A state's shares are as our DFT code divides it among the atoms, and another division would give other shares.", "caution": "Some of these results are doubtful; see the notes after them.", "zero_of_the_shifts": "The blank only adds HfO₂ to HfO₂, which should shift nothing, yet its vacuum step lies 0.41 ± 0.05 V from that of the stack with no layer, for an unknown cause. So the zero of these shifts is unsure by about that much, and those from the blank were mostly more negative than the measured ones. This layer's mean shift is negative from the blank and positive from the stack with no layer, so the calculation doesn't show which way it moves a threshold.", "threshold_shift_of_all_cells_V": {"mean": -0.392, "standard_error": 0.08, "cells": 128, "mean_from_the_stack_with_no_layer": 0.018}, "r2SCAN": {"vacuum_step_hafnia_less_silica_eV": -2.304, "slab_gap_eV": 2.985, "highest_filled_state_shares": {"O": 0.95, "Si": 0.03, "Hf": 0.0, "Tm": 0.02}, "lowest_empty_state_shares": {"O": 0.4, "Si": 0.0, "Hf": 0.6, "Tm": 0.0}, "threshold_shift_V": 0.026, "largest_force_left_eV_per_angstrom": 0.116, "dopants": {"Tm": {"effective_coordination_number": 5.14, "oxygen_bond_angstrom": 2.198, "share_of_its_oxygens_on_Si": 0.6, "share_of_its_oxygens_on_Hf": 0.43}}, "Si_O_Si_bridges": 36, "oxygens_on_one_Si": 24, "O_O_bonds": 0}, "structure_from_the_learned_potentials": {"cell_angstrom": [10.5, 10.5, 31.0], "elements": "O O O Si O O Si O O Si Si Si O O Si Si O Si O Si O Si Si Si O O Si O Si O O O Si Si O O Si O O Si O O Si O O O O O O O O O O Si O Si Si O O Si O O O O O O O O Si O O O O Hf Hf O O O O O O O O Hf Hf O O Hf O O O Hf O O O O Hf Hf O O O O Hf O Hf O O O Hf O Hf Hf O O O O O Hf Hf Hf O O O Hf Hf O O Hf O Hf O O O Hf O Hf O O O O Hf O Hf O O O O O Tm Tm O O O O O O O O O Tm Tm O Tm O Tm Tm Tm Tm O Tm O Tm O Tm", "tags": "011011110011110001000010000011011101011110111101000011001110011110001010212112212221211212111111112222111222212212111221122122111222221121122211111111111111111111111111111111", "positions_angstrom": [[9.99, 1.163, 5.593], [0.378, 2.841, 10.317], [2.59, 9.26, 9.451], [6.334, 0.602, 7.383], [10.395, 8.256, 9.511], [4.056, 5.547, 16.788], [10.178, 1.541, 11.055], [3.852, 7.493, 10.956], [8.33, 4.993, 8.086], [7.31, 4.896, 9.35], [1.255, 2.695, 8.945], [7.516, 10.406, 10.322], [6.964, 6.414, 12.415], [9.28, 6.469, 11.087], [10.016, 8.405, 7.974], [2.273, 7.023, 7.203], [2.165, 5.665, 6.305], [4.654, 7.566, 14.671], [5.89, 4.426, 8.67], [10.462, 2.546, 6.383], [2.137, 4.033, 8.375], [7.879, 7.685, 6.16], [2.308, 1.949, 15.586], [8.198, 4.75, 6.469], [9.816, 9.944, 7.473], [5.176, 10.099, 6.831], [4.969, 8.501, 7.053], [7.59, 0.715, 6.365], [6.966, 2.1, 14.758], [6.052, 7.052, 15.233], [8.616, 7.689, 7.598], [0.815, 6.33, 13.857], [8.189, 5.532, 11.876], [9.9, 1.611, 14.136], [2.608, 6.528, 8.728], [6.885, 6.414, 9.734], [9.007, 10.452, 6.148], [3.246, 0.879, 14.814], [10.316, 4.741, 15.547], [9.625, 8.024, 10.891], [8.337, 9.259, 17.338], [3.49, 7.952, 6.609], [9.851, 5.737, 14.357], [0.768, 1.99, 14.996], [8.214, 8.908, 10.703], [0.265, 9.233, 16.321], [8.546, 9.016, 5.396], [8.667, 1.035, 10.607], [6.987, 0.029, 8.748], [0.841, 7.789, 7.253], [8.214, 6.169, 5.626], [1.482, 3.083, 6.022], [6.212, 10.188, 11.261], [9.963, 9.302, 17.713], [6.249, 7.796, 6.315], [5.566, 3.624, 7.271], [3.474, 7.861, 9.433], [9.015, 4.976, 13.19], [2.325, 1.466, 9.148], [2.477, 4.132, 6.79], [10.492, 2.224, 7.965], [0.115, 8.388, 12.103], [10.363, 0.08, 18.633], [3.255, 0.354, 11.466], [3.521, 6.476, 14.128], [5.664, 2.043, 7.583], [4.088, 3.887, 6.642], [4.992, 8.235, 8.642], [2.263, 0.209, 10.224], [6.736, 4.058, 6.222], [7.865, 4.303, 10.782], [9.41, 3.754, 6.039], [3.573, 0.439, 23.59], [6.331, 8.878, 20.064], [2.16, 5.696, 24.075], [7.456, 0.213, 19.854], [10.016, 9.232, 21.248], [8.781, 2.197, 25.554], [8.783, 9.193, 25.555], [2.662, 5.687, 21.935], [1.045, 0.446, 23.789], [6.296, 3.947, 23.79], [0.723, 9.197, 25.601], [6.322, 2.71, 19.637], [10.077, 0.445, 25.182], [3.024, 3.404, 15.712], [2.34, 9.158, 21.937], [2.161, 9.196, 24.075], [9.434, 0.104, 14.211], [8.782, 5.697, 25.557], [4.607, 9.398, 20.903], [9.026, 3.94, 21.479], [7.833, 7.433, 19.887], [10.388, 3.721, 18.155], [7.728, 5.707, 21.954], [2.494, 2.225, 22.036], [3.607, 7.49, 21.506], [3.474, 0.492, 21.548], [8.824, 7.44, 23.597], [3.531, 9.193, 25.548], [8.825, 0.441, 23.598], [0.722, 2.197, 25.602], [9.016, 7.41, 21.486], [5.461, 7.027, 21.062], [4.932, 3.787, 16.773], [6.297, 0.448, 23.789], [3.571, 3.943, 23.592], [1.043, 3.946, 23.787], [4.824, 7.446, 25.176], [10.083, 5.734, 20.825], [7.413, 9.197, 24.082], [2.159, 2.197, 24.074], [7.512, 9.152, 21.917], [5.97, 2.196, 25.603], [5.212, 2.036, 17.868], [7.851, 4.107, 19.949], [2.76, 9.198, 18.049], [4.824, 0.445, 25.175], [10.077, 3.945, 25.181], [8.775, 0.458, 21.382], [10.003, 2.144, 20.909], [1.046, 7.445, 23.788], [6.298, 7.447, 23.791], [3.353, 3.907, 21.269], [4.824, 3.945, 25.176], [5.971, 5.695, 25.604], [2.24, 0.55, 19.966], [3.576, 7.264, 17.859], [2.677, 7.309, 19.761], [7.411, 2.197, 24.081], [3.529, 2.194, 25.545], [3.531, 5.697, 25.546], [0.724, 5.695, 25.601], [10.076, 7.445, 25.18], [4.743, 1.598, 20.442], [6.524, 5.761, 19.877], [3.573, 7.441, 23.59], [7.616, 2.218, 21.874], [6.499, 3.471, 15.596], [8.822, 3.944, 23.598], [7.412, 5.696, 24.083], [5.971, 9.198, 25.603], [7.132, 0.428, 17.604], [5.655, 7.189, 18.517], [0.692, 0.296, 10.746], [10.324, 8.015, 18.651], [2.215, 1.326, 17.125], [6.153, 1.819, 13.438], [6.113, 7.719, 11.067], [2.12, 5.414, 15.512], [1.731, 6.447, 17.295], [1.793, 8.956, 14.083], [8.625, 2.461, 14.811], [2.359, 3.608, 19.648], [4.7, 8.683, 13.464], [5.998, 4.396, 18.341], [6.781, 0.803, 15.733], [9.022, 7.03, 14.982], [5.619, 9.837, 18.318], [1.278, 9.129, 19.882], [0.079, 5.821, 18.583], [3.904, 8.224, 16.015], [2.303, 7.586, 12.676], [7.812, 2.2, 18.136], [10.204, 8.726, 14.208], [4.785, 0.276, 12.862], [3.815, 0.55, 18.491], [0.847, 2.151, 19.126], [8.54, 5.75, 17.632], [7.515, 7.271, 16.636], [5.275, 4.232, 20.718], [8.748, 3.782, 16.872], [10.134, 2.026, 12.597], [2.336, 9.68, 15.938]]}, "structure_after_r2SCAN": {"cell_angstrom": [10.5, 10.5, 31.0], "elements": "O O O Si O O Si O O Si Si Si O O Si Si O Si O Si O Si Si Si O O Si O Si O O O Si Si O O Si O O Si O O Si O O O O O O O O O O Si O Si Si O O Si O O O O O O O O Si O O O O Hf Hf O O O O O O O O Hf Hf O O Hf O O O Hf O O O O Hf Hf O O O O Hf O Hf O O O Hf O Hf Hf O O O O O Hf Hf Hf O O O Hf Hf O O Hf O Hf O O O Hf O Hf O O O O Hf O Hf O O O O O Tm Tm O O O O O O O O O Tm Tm O Tm O Tm Tm Tm Tm O Tm O Tm O Tm", "tags": "011011110011110001000010000011011101011110111101000011001110011110001010212112212221211212111111112222111222212212111221122122111222221121122211111111111111111111111111111111", "positions_angstrom": [[9.99, 1.163, 5.593], [0.427, 2.799, 10.313], [2.616, 9.229, 9.43], [6.334, 0.602, 7.383], [10.421, 8.223, 9.493], [4.178, 5.333, 16.625], [10.234, 1.477, 11.007], [3.885, 7.432, 10.916], [8.33, 4.993, 8.086], [7.31, 4.896, 9.35], [1.278, 2.676, 8.924], [7.563, 10.351, 10.292], [7.067, 6.34, 12.438], [9.322, 6.373, 11.03], [10.016, 8.405, 7.974], [2.273, 7.023, 7.203], [2.165, 5.665, 6.305], [4.808, 7.357, 14.5], [5.89, 4.426, 8.67], [10.462, 2.546, 6.383], [2.137, 4.033, 8.375], [7.879, 7.685, 6.16], [2.447, 1.742, 15.471], [8.198, 4.75, 6.469], [9.816, 9.944, 7.473], [5.176, 10.099, 6.831], [4.969, 8.501, 7.053], [7.59, 0.715, 6.365], [7.096, 1.941, 14.631], [6.166, 6.788, 15.115], [8.616, 7.689, 7.598], [0.904, 6.14, 13.731], [8.242, 5.435, 11.839], [10.022, 1.422, 14.06], [2.608, 6.528, 8.728], [6.886, 6.396, 9.78], [9.007, 10.452, 6.148], [3.391, 0.691, 14.673], [10.466, 4.533, 15.434], [9.643, 7.935, 10.849], [8.498, 9.053, 17.151], [3.49, 7.952, 6.609], [9.962, 5.532, 14.261], [0.898, 1.753, 14.922], [8.255, 8.846, 10.687], [0.436, 9.026, 16.203], [8.546, 9.016, 5.396], [8.723, 0.97, 10.576], [6.987, 0.029, 8.748], [0.841, 7.789, 7.253], [8.214, 6.169, 5.626], [1.482, 3.083, 6.022], [6.272, 10.121, 11.239], [10.104, 9.078, 17.571], [6.249, 7.796, 6.315], [5.566, 3.624, 7.271], [3.505, 7.843, 9.409], [9.097, 4.805, 13.104], [2.348, 1.443, 9.1], [2.477, 4.132, 6.79], [10.492, 2.224, 7.965], [0.169, 8.258, 12.039], [10.503, -0.147, 18.498], [3.33, 0.33, 11.399], [3.644, 6.311, 13.936], [5.664, 2.043, 7.583], [4.088, 3.887, 6.642], [4.992, 8.235, 8.642], [2.313, 0.185, 10.177], [6.736, 4.058, 6.222], [7.868, 4.235, 10.746], [9.41, 3.754, 6.039], [3.739, 0.207, 23.426], [6.476, 8.653, 19.887], [2.327, 5.464, 23.911], [7.621, -0.033, 19.682], [10.162, 8.994, 21.097], [8.948, 1.966, 25.39], [8.949, 8.961, 25.392], [2.808, 5.46, 21.781], [1.212, 0.215, 23.625], [6.463, 3.716, 23.626], [0.89, 8.965, 25.437], [6.449, 2.494, 19.463], [10.243, 0.214, 25.018], [3.159, 3.196, 15.559], [2.501, 8.925, 21.78], [2.328, 8.964, 23.911], [9.528, -0.075, 14.117], [8.948, 5.466, 25.393], [4.684, 9.173, 20.596], [9.174, 3.704, 21.304], [7.973, 7.21, 19.72], [10.512, 3.496, 18.023], [7.877, 5.479, 21.8], [2.65, 1.996, 21.876], [3.752, 7.26, 21.33], [3.623, 0.269, 21.384], [8.991, 7.209, 23.433], [3.698, 8.962, 25.384], [8.991, 0.21, 23.434], [0.889, 1.965, 25.438], [9.157, 7.182, 21.313], [5.614, 6.83, 20.92], [5.051, 3.58, 16.636], [6.464, 0.217, 23.625], [3.738, 3.711, 23.428], [1.21, 3.714, 23.623], [4.991, 7.214, 25.012], [10.216, 5.507, 20.659], [7.579, 8.965, 23.918], [2.326, 1.965, 23.91], [7.646, 8.927, 21.755], [6.137, 1.964, 25.439], [5.329, 1.831, 17.723], [7.977, 3.875, 19.801], [2.905, 8.967, 17.903], [4.99, 0.213, 25.011], [10.243, 3.714, 25.017], [8.929, 0.224, 21.197], [10.143, 1.913, 20.724], [1.213, 7.214, 23.624], [6.464, 7.216, 23.627], [3.497, 3.684, 21.106], [4.991, 3.714, 25.012], [6.138, 5.464, 25.44], [2.385, 0.326, 19.819], [3.715, 7.038, 17.692], [2.809, 7.052, 19.6], [7.578, 1.965, 23.917], [3.696, 1.962, 25.381], [3.698, 5.466, 25.382], [0.891, 5.463, 25.437], [10.243, 7.213, 25.017], [4.918, 1.353, 20.303], [6.66, 5.535, 19.728], [3.74, 7.21, 23.426], [7.781, 1.978, 21.731], [6.635, 3.293, 15.492], [8.988, 3.713, 23.434], [7.578, 5.465, 23.919], [6.138, 8.966, 25.439], [7.294, 0.208, 17.418], [5.794, 6.967, 18.368], [0.751, 0.239, 10.71], [10.45, 7.794, 18.512], [2.386, 1.114, 17.005], [6.3, 1.719, 13.298], [6.142, 7.7, 11.165], [2.27, 5.214, 15.328], [1.869, 6.253, 17.114], [1.906, 8.76, 13.941], [8.757, 2.274, 14.749], [2.529, 3.382, 19.476], [4.963, 8.518, 13.347], [6.124, 4.19, 18.193], [6.882, 0.612, 15.565], [9.148, 6.814, 14.915], [5.807, 9.601, 18.112], [1.447, 8.89, 19.716], [0.236, 5.6, 18.4], [4.052, 8.002, 15.854], [2.306, 7.375, 12.517], [7.94, 1.973, 17.988], [10.298, 8.535, 14.136], [4.852, 0.184, 12.81], [4.004, 0.287, 18.373], [1.001, 1.907, 18.933], [8.667, 5.529, 17.515], [7.611, 7.046, 16.534], [5.406, 4.015, 20.569], [8.863, 3.57, 16.737], [10.229, 1.926, 12.558], [2.499, 9.469, 15.778]]}, "notes_on_the_results": {"known_limit": "Where our DFT code holds a lanthanide's 4f shell in the core, it uses pslibrary's PAW files with an added f projector. That projector was set by agreement with VASP, so a repeat in VASP isn't wholly independent. "}, "run_times": ["melt and quench of 2 cells with the learned potential PET-MAD, 64 runs (174 atoms): 3,238 to 5,021 s each on 4 vCPUs (AMD EPYC).", "r²SCAN relaxation in our DFT code, 128 runs (174 atoms): 156 to 1,093 s each on 16 vCPUs (AMD EPYC, Intel Xeon).", "HSE06 single point in our DFT code, 4 runs (174 atoms): 609 to 1,750 s each on 16 vCPUs (AMD EPYC, Intel Xeon)."]}